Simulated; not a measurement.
{"formula": "MgCd4S5", "space_group": "I-4", "property": "piezoelectric response", "method": {"name": "r²SCAN+rVV10, from the Berry phases and stresses of strained cells, the Born charges and the vibrations at Γ, at 0 K, with the response to a field in r²SCAN", "program": "dft", "known_error": "In our tests of r²SCAN on three crystals like wurtzite, d₃₃ was 2 to 20% from the measured one, and a soft crystal's coefficients, or those whose electrons' and atoms' parts largely cancel, can be much further off."}, "notes": ["The coefficients are the independent ones of one domain, in Voigt's notation, with x along a and y in the plane of a and b. e is for a held strain, and d for a free crystal. Both change sign in the inverted crystal.", "The remaining notes are on the crystal's structure and ground state.", "The gap in r²SCAN+rVV10 is typically 20 to 30% too narrow, by our tests."], "values": {"largest_longitudinal_e_C_per_m2": 0.39, "largest_longitudinal_d_pC_per_N": 7.7, "largest_shear_d_pC_per_N": 13.4, "size_of_hydrostatic_d_pC_per_N": 0.0, "largest_longitudinal_g_mV_m_per_N": 99.5, "largest_thickness_coupling_k2_percent": 2.2, "largest_shear_thickness_coupling_k2_percent": 5.9, "largest_clamped_film_e31f_C_per_m2": 0.38, "largest_harvesting_figure_GPa": 2.0, "e_C_per_m2": {"e14": 0.28, "e15": 0.2, "e31": 0.2, "e36": 0.27}, "d_pC_per_N": {"d14": 10.8, "d15": 7.9, "d31": 4.0, "d36": 10.8}, "elastic_constants_GPa": {"C11": 80.5, "C12": 50.6, "C13": 56.7, "C33": 74.6, "C44": 25.6, "C66": 19.6, "C16": 8.0}}, "structure": {"cell": {"a": 9.181, "c": 5.81}, "sites": [["Mg", "2a", 0, 0, 0], ["Cd", "8g", 0.1005, 0.2981, 0.5008], ["S", "2c", 0, 0.5, 0.25], ["S", "8g", 0.0966, 0.8053, 0.7585]], "relaxed_in": "r²SCAN+rVV10", "starting_structure": "a calculated one, made by putting other elements into a structure from the Materials Project or the Crystallography Open Database and relaxing it with the learned potential PET-OMat"}, "ground_state": {"method": "r²SCAN+rVV10", "program": "dft", "energy_above_hull_meV_per_atom": 14, "magnetic_order": "none"}, "notes_on_the_results": {"notes": ["The longitudinal e is largest in size along (x, y, z) = (0.73, 0.37, 0.58), at +0.39 C/m². Of that, −0.65 comes from the electrons with the atoms held, and +1.04 from the atoms' shifts.", "A plate's most nearly longitudinal thickness vibration has a coupling k² of up to 2.2%, with the plate's normal along (x, y, z) = (0.73, 0.37, 0.58). Along it, the static permittivity with the cell held is 8.2, and the stiffness against stretching is 97 GPa. A shear thickness vibration's k² is up to 5.9%, with the normal along (x, y, z) = (0.89, 0.45, 0.00). Its motion is along (x, y, z) = (0.00, 0.00, 1.00), with an e of 0.34 C/m² in size and a stiffness at zero field of 25.6 GPa. The static permittivity along that normal is 8.2.", "In a film that its substrate holds in the plane, the transverse coefficient e₃₁,f, which is the charge on its faces for a stretch in the plane, is up to 0.38 C/m² in size, with the film's normal along (x, y, z) = (0.72, 0.38, 0.58). With that normal, e₃₁,f is −0.38 C/m² for any stretch in the plane. Of the −0.38, +0.63 comes from the electrons with the atoms held, and −1.01 from the atoms' shifts. The harvesting figure e₃₁,f²/ε is up to 2.0 GPa, with the normal along (x, y, z) = (0.72, 0.38, 0.58), where the film's relative permittivity is 8.4.", "In size, the largest longitudinal d is 7.7 pC/N, along (x, y, z) = (0.73, 0.37, 0.58). The largest voltage coefficient g of a plate with electrodes on its faces, which is d over the free crystal's permittivity, both along its normal, is 99.5 mV m/N, along (x, y, z) = (0.73, 0.37, 0.58). The largest shear coefficient of any cut is 13.4 pC/N in size, with the field along c, and the shear in the plane normal to the field. The crystal isn't polar, so an equal pressure on all sides gives no polarisation."]}, "run_times": {"this_property": ["r²SCAN+rVV10 finite-difference Γ-point phonons with their ground state (10 atoms, 81 k-points): 60 s on 16 vCPUs (AMD EPYC).", "r²SCAN DFPT permittivity and Born charges with their ground state (10 atoms, 81 k-points, further k-points of its own for the field's response): 35 s on 16 vCPUs (AMD EPYC).", "r²SCAN+rVV10 single point with Berry-phase polarisation (10 atoms, 6×6×6 k-mesh): 21 s on 4 vCPUs (AMD EPYC).", "r²SCAN+rVV10 single point with Berry-phase polarisation, 4 runs (10 atoms, 6×6×6 k-mesh): 13 to 18 s each on 16 vCPUs (AMD EPYC), summing to 61 s.", "Together these used 43 vCPU-minutes."]}}